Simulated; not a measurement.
{"formula": "KZn4SbO7", "space_group": "P6_3mc", "property": "effective masses", "method": {"name": "r²SCAN without spin–orbit coupling or phonons, as the bare bands' conductivity masses, averaged over each edge's carriers at 300 K", "program": "The DFT code and BoltzTraP2 26.3.1"}, "notes": ["A carrier's mass is the harmonic mean over directions.", "The distance to the next band is the least at one k-point, among the states within 0.1 eV of the edge.", "The remaining notes are on the crystal's structure and ground state.", "The gap of an oxide of Zn, Cd, In or tetravalent Sn in r²SCAN is often half the real one."], "caution": "Some of these results are doubtful; see the notes after them.", "structure": {"cell": {"a": 6.134, "c": 9.957}, "sites": [["K", "2b", "1/3", "2/3", 0], ["Zn", "2a", 0, 0, 0.0693], ["Zn", "6c", 0.1733, 0.8267, 0.3153], ["Sb", "2b", "1/3", "2/3", 0.6271], ["O", "2a", 0, 0, 0.2643], ["O", "6c", 0.1783, 0.8217, 0.5111], ["O", "6c", 0.4883, 0.5117, 0.7419]], "relaxed_in": "r²SCAN", "starting_structure": "a measured one from the Crystallography Open Database"}, "values": {"electron_mass_mₑ": 0.23, "electron_masses_by_direction_mₑ": {"in the ab plane": 0.23, "along c": 0.22}, "electron_density_of_states_mass_mₑ": 0.22, "effective_density_of_conduction_states_at_300_K_per_cm3": 2.6e+18, "conduction_bottom_at": "Γ", "distance_to_the_next_conduction_band_eV": 1.87, "hole_mass_mₑ": 3.4, "hole_masses_by_direction_mₑ": {"in the ab plane": 2.5, "along c": 13}, "hole_density_of_states_mass_mₑ": 9.6, "effective_density_of_valence_states_at_300_K_per_cm3": 7.5e+20, "valence_top_at": "Γ", "distance_to_the_next_valence_band_eV": 0.0}, "ground_state": {"method": "r²SCAN", "program": "dft", "energy_above_hull_meV_per_atom": 0, "magnetic_order": "none"}, "notes_on_the_results": {"notes": ["The gap of these bands, 1.68 eV, is well under HSE06's with spin–orbit coupling, 2.88, so a light band's mass is probably too light."], "on_the_method": {"known_error": "We have no test on bands as narrow as its holes', whose masses depend strongly on the functional, and whose real carriers often hop as small polarons."}}, "run_times": {"this_property": ["r²SCAN single point with band energies, 5 runs (26 atoms, 48 k-points): from 14 s (bands at 24 k-points) to 75 s (bands at 320 k-points) on 16 vCPUs (AMD EPYC), summing to 3.0 min.", "r²SCAN single point with band energies, 2 runs (26 atoms, 48 k-points): 13 s (bands at 1 k-point) and 16 s (bands at 3 k-points) on 4 vCPUs (AMD EPYC).", "BoltzTraP2, band interpolation and Boltzmann transport (26 atoms, 7 bands, 165 irreducible k-points): 22 s on 4 vCPUs (AMD EPYC).", "Together these used 51 vCPU-minutes."]}}